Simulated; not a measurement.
{"formula": "TcP3", "space_group": "Pnma", "property": "surface energy and band edges", "of": {"face": "(1 0 0)", "termination": "P, with Tc at 0.86 Å beneath it as cut"}, "method": {"name": "r²SCAN on a slab, with HSE06 for the band edges that are marked so", "program": "dft", "known_error": "In our tests on ten faces, ionisation energies were on average 0.4 eV off in HSE06 and 0.8 in r²SCAN, and up to 1.1 and 1.7 too low (MgO), and seven faces' affinities 0.3 and 0.4 eV off on average, and up to 0.9 and 1.2; the surface energy is untested."}, "notes": ["The band edges are the crystal's own, and leave out the face's states in the gap.", "The cut breaks 12.5 Tc–P (2.37 Å) bonds per nm², for the two new faces together.", "The slab is bare and stoichiometric. A learned potential (PET-OMat) chose its cut and starting positions, from which r²SCAN relaxed it, with its middle held. A reconstruction may have been missed."], "caution": "Some of these results are doubtful; see the notes after them.", "values": {"surface_energy_J_per_m2": 1.71, "ionisation_energy_eV": 5.14, "electron_affinity_eV": 4.63, "ionisation_energy_hse06_eV": 5.48, "electron_affinity_hse06_eV": 4.54, "gap_at_face_eV": 0.4, "filled_surface_states_above_valence_top_eV": 0.11, "tensile_surface_stress_averaged_over_directions_N_per_m": 1.1, "outer_atoms_move_out_from_slab_middle_A": {"P": -0.02}}, "structure": {"cell": {"a": 15.386, "b": 3.118, "c": 5.14}, "sites": [["Tc", "4c", 0.1504, 0.25, 0.1501], ["P", "4c", 0.0127, 0.25, 0.3531], ["P", "4c", 0.2934, 0.25, 0.9788], ["P", "4c", 0.3817, 0.25, 0.322]], "relaxed_in": "r²SCAN", "starting_structure": "a calculated one from the Materials Project", "slab": {"atoms": 32, "thickness_A": 30.8, "surface_cell": {"a": 3.12, "b": 5.14, "gamma": 90.0}}}, "ground_state": {"method": "r²SCAN", "program": "dft", "energy_above_hull_meV_per_atom": 0, "magnetic_order": "none"}, "notes_on_the_results": {"notes": ["Another cut of this face, which the learned potential puts about as low or lower, wasn't calculated to the end or failed a check.", "The remaining notes are on the crystal's structure and ground state.", "Learned potentials relaxed some other structures of this formula and put them higher, and DFT didn't calculate them, so one may still be lower.", "At its size, the gap in r²SCAN is typically 20 to 40% too narrow, by our tests, and can be under half the real one."]}, "run_times": {"this_property": ["The learned potential PET-OMat, first guess at the structure, which DFT may not use (16 atoms): 10 s on 4 vCPUs (AMD EPYC).", "The learned potential PET-OMat, screening and relaxations of candidate slabs, 3 runs (at most 128 atoms): from 61 s (1 face) to 8.3 min (13 faces) on 16 vCPUs (AMD EPYC), summing to 11 min.", "r²SCAN relaxation in a fixed cell, 8 runs (cell with vacuum): from 10 s (16 atoms, 40 k-points, 5 steps) to 6.3 min (160 atoms, 12 k-points, 8 steps) on 16 vCPUs (AMD EPYC), summing to 15 min.", "r²SCAN single point, 12 runs: from 17 s (32 atoms, 54 k-points, cell with vacuum) to 3.9 min (160 atoms, 27 k-points, cell with vacuum) on 16 vCPUs (AMD EPYC), summing to 14 min.", "r²SCAN single point, 3 runs (16 atoms): from 13 s (162 k-points) to 22 s (54 k-points, cell with vacuum) on 4 vCPUs (AMD EPYC), summing to 51 s.", "HSE06 single point with band energies (16 atoms, 70 k-points, bands at 3 k-points): 21 s on 16 vCPUs (AMD EPYC).", "r²SCAN single point with band energies, 2 runs (16 atoms, bands at 1 k-point): 8 s (72 k-points) and 11 s (70 k-points) on 4 vCPUs (AMD EPYC).", "r²SCAN single point with band energies (32 atoms, 54 k-points, bands at 37 k-points, cell with vacuum): 37 s on 16 vCPUs (AMD EPYC).", "HSE06 single point, 3 runs (cell with vacuum): from 26 s (16 atoms, 24 k-points) to 13 min (96 atoms, 8 k-points) on 16 vCPUs (AMD EPYC), summing to 20 min.", "Together these used 16 vCPU-hours.", "These runs were for 4 cuts of its faces together."]}}